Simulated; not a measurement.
{"title": "Hydrogen abstraction by a radical, on α-cristobalite SiO₂(101) with 4.9 single silanols per nm²: first VO(OiPr)₃ binds at O–H and loses OiPr as iPrOH; and in this step the radical O takes a hydrogen from the grafted group's OiPr", "sort": "hydrogen abstraction by a radical", "process": "Steps of this sort occur in a plasma's half-cycle of atomic layer deposition. These molecules and this surface are one of many combinations that were calculated for comparison, and need not be a working process.", "equation": "O–VO(OiPr)₂* + O → O–VO(OiPr)(OCMe₂)* + OH", "notation": "A star marks what is bound to the surface. The atoms before a grafted atom count the surface's hydrogens that its ligands have taken, and it may be bonded to more. OiPr is isopropoxo.", "surface": "α-cristobalite SiO₂(101) with 4.9 single silanols per nm², carrying the product of O–H* + VO(OiPr)₃ → O–VO(OiPr)₂* + iPrOH. Its V atom is bonded to one O of the face's own", "molecules": ["VO(OiPr)₃, triisopropoxooxovanadium", "O, oxygen atom"], "series": [{"series": "on α-cristobalite SiO₂(101) with 4.9 single silanols per nm²: first VO(OiPr)₃ binds at O–H and loses OiPr as iPrOH; and in this step the radical R takes a hydrogen from the grafted group's OiPr", "what_changes": "the radical R", "here": "O"}], "method": {"slab": "The slab was cut from the bulk crystal, with two sheets of tetrahedra. Its lowest layers are held at the bulk's places, and their cut bonds are capped with H. Its top was annealed with the learned potential PET-MAD-S 1.6, and r²SCAN+rVV10 then chose among several forms. The cell has r²SCAN+rVV10's own lattice constants. For this record DFT relaxed all but the 40 held atoms of the slab's 135 (VSi₃₂C₆H₂₉O₆₇), in a periodic cell of 12.86 by 12.86 Å at 99° (1.63 nm²) that is 25 Å high.", "dft": "Plane-wave PAW DFT in our DFT code, with a cutoff of 540 eV (around which the plane waves fade out), the Γ point alone, Gaussian smearing of 0.01 eV and a dipole correction. Each gas is one molecule in a box, at the same cutoff. Structures were converged on r²SCAN+rVV10's own forces, to 0.03 eV/Å unless a doubt says otherwise, by our optimiser, in which a learned potential only chooses the next point. Each energy is then a single point with a search for lower electronic states, magnetic ones included. The values in HSE06-D3(BJ), rev-vdW-DF2, RPBE and ωB97M-V are such single points on r²SCAN+rVV10's structures, and not those methods' own minima or saddles. RPBE has no dispersion term, so can put a state that dispersion binds, as it does a large adsorbed molecule, far too high.", "search": "The radical was set down by rule at the 2 most open sites, and the path was sought in DFT from there. A wider search, with a learned potential, gave no path that DFT followed without other bonds changing. Another path, or another reaction altogether, may exist.", "zero_point_terms": "They are harmonic, from the vibrations of 12 atoms at and around the reacting bonds, with all the others held. Each is for r²SCAN+rVV10's own states, and needn't suit a method whose value is between others.", "warnings": "The optimiser's points go through the program's interface for dynamics, which can warn of a trajectory's energy whenever the search jumps to an unrelated structure. A real change of electronic state at a given structure shows against its single point, and is then listed as a doubt."}, "known_errors": ["This sort of step hasn't been checked against measurements. Where 17 of our saddles' energies from the gas were set against experiments, mostly for small molecules on silicon and metals, r²SCAN+rVV10 was off by 0.38 eV on average (70% of their mean size), and too low in 16. On the same structures the error was 0.30 eV (55%) in rev-vdW-DF2, 0.28 eV (51%) in RPBE.", "On our structures, mostly of non-metals, VASP's single points repeated 133 of r²SCAN+rVV10's barriers to 0.008 eV on average (1% of their mean size), and 159 reaction energies to 0.012 eV (1%). A finer k-mesh moved such values by under 0.01 eV on average (under 1%), and by 0.17 eV at most.", "Energies are electronic ones, extrapolated to no smearing, with no zero-point, thermal or entropy terms and no spin–orbit coupling. They hold for this slab and coverage, and the slab's size wasn't varied for this case."], "reacting_bonds": {"where_the_product's_search_began": "from a CH bonded to two C and one O", "bonds_to_form": ["O136–H121"], "bonds_to_break": ["C115–H121"]}, "outcome": "No path for this step was found, so the barrier is unknown. One search ended thus: “What was to leave only moved into another bond.” The product is the lowest that a separate search with the potential found, relaxed by DFT.", "values": [{"quantity": "barrier", "definition": "No path was found.", "eV": null}, {"quantity": "reaction energy"}], "states": {"about": "All of these are r²SCAN+rVV10's, unless a key names another method. An atom's number is its place in the cell, and a bonded neighbour is any atom within about 1.3 times the sum of the covalent radii, which at a saddle can be a mere contact. Stiff vibrations are the harmonic ones above 1300 cm⁻¹, of the atoms around the reacting bonds alone. Atoms' moments are Hirshfeld's. A slab's gap and edges are those of the whole thin slab at its k-points, surface states and underside included, so they aren't the material's own. Where a molecule has no bound empty level, its LUMO is a state of its box. The dipole is the whole cell's, and is positive where its positive end is on top.", "in_order": [{"state": "the surface before the step", "is": "a minimum", "lengths_Å": {"C115–H121": 1.1}, "bonded_neighbours_Å": {"C115": "H121 1.10, O117 1.44, C116 1.51, C114 1.52", "H121": "C115 1.10"}, "bader_charges_e": {"C115": 0.52, "H121": 0.01}, "gap_eV": {"r²SCAN+rVV10": 4.04, "HSE06-D3(BJ)": 5.24}, "band_edges_from_the_vacuum_eV": {"r²SCAN+rVV10": {"highest_filled": -7.28, "lowest_empty": -3.24}, "HSE06-D3(BJ)": {"highest_filled": -8.05, "lowest_empty": -2.81}}, "dipole_e_Å": 0.4}, {"state": "the arriving gas", "is": "an atom of O", "bonded_neighbours_Å": {"O136": "none"}, "bader_charges_e": {"O136": 0.0}, "moments_muB": {"molecule": 2.0, "O136": 2.0}}, {"state": "the surface after the step", "is": "a minimum", "bonded_neighbours_Å": {"C115": "O117 1.23, C116 1.49, C114 1.49"}, "bader_charges_e": {"C115": 0.97}, "moments_muB": {"cell": 1.0, "V112": 0.97}, "gap_eV": {"r²SCAN+rVV10": 1.68, "HSE06-D3(BJ)": 3.65}, "band_edges_from_the_vacuum_eV": {"r²SCAN+rVV10": {"highest_filled": -4.42, "lowest_empty": -2.74}, "HSE06-D3(BJ)": {"highest_filled": -5.9, "lowest_empty": -2.25}}, "dipole_e_Å": 0.26, "other_bonds_since_the_reactants": "O104–V112 formed"}, {"state": "the leaving gas", "is": "a molecule of HO", "lengths_Å": {"O136–H121": 0.97}, "stiff_vibrations_per_cm": [3717], "bonded_neighbours_Å": {"H121": "O136 0.97", "O136": "H121 0.97"}, "bader_charges_e": {"H121": 0.56, "O136": -0.56}, "moments_muB": {"molecule": 1.0, "O136": 0.96}, "homo_lumo_gap_eV": {"r²SCAN+rVV10": 2.34, "HSE06-D3(BJ)": 4.1}}]}, "structures": {"about": "Positions in Å of the reacting groups and the atoms that hold them, with the vacuum along +z. The slab is periodic in its plane, so two bonded atoms may be printed a cell apart. The minima and saddles are r²SCAN+rVV10's.", "the surface before the step": "C114 -0.20 8.65 15.55; C115 -0.18 9.58 16.75; C116 -1.55 9.76 17.38; O117 0.29 10.88 16.36; H121 0.54 9.20 17.49", "the surface after the step": "C114 -1.62 11.80 16.38; C115 -0.26 11.25 16.11; C116 -0.14 9.79 15.82; O117 0.71 12.02 16.11"}, "run_times": ["search for the lowest product with the learned potential PET-MAD and D3(BJ), 2 runs (136 to 147 atoms): 551 to 722 s each on 16 vCPUs (AMD EPYC, Intel Xeon).", "first guesses at the step's saddles with the learned potential PET-MAD and D3(BJ) (147 atoms): 658 s on 16 vCPUs (AMD EPYC).", "relaxations with a learned potential, and not DFT (135 atoms): 53 s on one shared H100.", "checks of the proposed structures with the learned potential PET-MAD and D3(BJ) (147 atoms): 86 s on 8 vCPUs (AMD EPYC).", "r²SCAN+rVV10 relaxation in our DFT code, with the learned potential PET-MAD choosing the steps, 10 runs (112 to 135 atoms): 32 to 698 s each on 16 vCPUs (AMD EPYC, Intel Xeon).", "r²SCAN+rVV10 single point in our DFT code, with a search for lower electronic states, 10 runs (112 to 135 atoms): 43 to 235 s each on 16 vCPUs (AMD EPYC, AMD EPYC 9755, AMD EPYC 9R45, Intel Xeon).", "r²SCAN+rVV10 relaxation of a molecule in our DFT code, with the learned potential PET-MAD choosing the steps (35 atoms): 56 s on 16 vCPUs (Intel Xeon).", "r²SCAN+rVV10 single point of a molecule in our DFT code, with a search for lower electronic states (35 atoms): 51 s on 16 vCPUs (AMD EPYC).", "r²SCAN+rVV10 relaxation of a molecule in our DFT code, with the learned potential PET-MAD choosing the steps, 2 runs (1 to 2 atoms): 26 to 102 s each on 8 vCPUs (AMD EPYC).", "r²SCAN+rVV10 single point of a molecule in our DFT code, with a search for lower electronic states, 2 runs (1 to 2 atoms): 21 to 25 s each on 8 vCPUs (AMD EPYC).", "r²SCAN+rVV10 search for saddles and their ends in our DFT code, with the learned potential PET-MAD choosing the steps (136 atoms): 21,540 s on 16 vCPUs (AMD EPYC).", "rev-vdW-DF2 single point of a molecule in our DFT code, with a search for lower electronic states, 2 runs (1 to 2 atoms): 21 to 43 s each on 8 vCPUs (AMD EPYC, Intel Xeon).", "RPBE single point of a molecule in our DFT code, with a search for lower electronic states, 2 runs (1 to 2 atoms): 10 to 29 s each on 8 vCPUs (AMD EPYC, Intel Xeon).", "HSE06-D3(BJ) single point of a molecule in our DFT code, with a search for lower electronic states, 2 runs (1 to 2 atoms): 10 to 15 s each on 8 vCPUs (AMD EPYC, Intel Xeon).", "ωB97M-V single point of a molecule in our DFT code, with a search for lower electronic states, 2 runs (1 to 2 atoms): 20 to 50 s each on 8 vCPUs (AMD EPYC, Intel Xeon).", "rev-vdW-DF2 single point in our DFT code, with a search for lower electronic states, 2 runs (134 to 135 atoms): 57 to 136 s each on 16 vCPUs (AMD EPYC 9755, Intel Xeon).", "RPBE single point in our DFT code, with a search for lower electronic states, 2 runs (134 to 135 atoms): 85 to 118 s each on 16 vCPUs (AMD EPYC 9755, Intel Xeon).", "HSE06-D3(BJ) single point in our DFT code, with a search for lower electronic states (135 atoms): 16 s on one H100.", "ωB97M-V single point in our DFT code, with a search for lower electronic states (135 atoms): 43 s on one H100.", "HSE06-D3(BJ) single point in our DFT code, with a search for lower electronic states (134 atoms): 205 s on 16 vCPUs (AMD EPYC).", "ωB97M-V single point in our DFT code, with a search for lower electronic states (134 atoms): 1,869 s on 16 vCPUs (AMD EPYC 9755).", "r²SCAN+rVV10 force constants by finite differences in our DFT code, 2 runs (134 to 135 atoms): 1,374 to 2,648 s each on 16 vCPUs (Intel Xeon).", "r²SCAN+rVV10 force constants by finite differences in our DFT code, 2 runs (1 to 2 atoms): 32 to 169 s each on 8 vCPUs (AMD EPYC, Intel Xeon).", "search for the step's paths with the learned potential PET-MAD and D3(BJ) (136 atoms): 2,767 s on 16 vCPUs (AMD EPYC)."]}